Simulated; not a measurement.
{"formula": "C6H6NBr", "space_group": "P2_1/m", "property": "orbital make-up of the electronic states", "method": {"name": "r²SCAN+rVV10, with Löwdin's projections of the states", "program": "our DFT code", "known_error": "In our tests on 61 crystals, our DFT code and VASP agreed within 0.05 eV on a centre and 1 point on a share nine times in ten, but another choice of orbitals often changes a share by 10 to 60% of itself, and typically moves a centre by 0.1 eV, or by 0.3 for an early metal's d and 0.7 for a metal's p."}, "notes": ["Our DFT code projects the states on free atoms' orbitals, made orthogonal by Löwdin's method, and our own script averages over energy, so counts and shares are approximate.", "A shell's centre is the mean energy of the middle 80% of its filled states, over all its element's atoms, and its marks are the means around their 10% and 90% points. Its count includes its share of the bonds, so a formally empty shell has one too.", "Energies are from the valence-band top, and states are counted down to −12 eV. A shell may have gaps between its marks, so its centre is a mean and needn't be a level. Weight in a distant band can pull a mark far out, and the centre too.", "The shares of the highest filled and the lowest empty state are means over any states that are degenerate with them. Those within 0.3 eV can differ, since a flatter band nearby can outweigh that state.", "The rest of the states lies in shells that aren't named, such as most elements' outer s, or in no orbital, as between the atoms.", "These states are calculated without spin–orbit coupling, which would split Br 4p.", "The remaining notes are on the crystal's structure and ground state.", "In a crystal of molecules, the gap in r²SCAN+rVV10 was typically 35 to 45% narrower than by G₀W₀ in our tests."], "caution": "Some of these results are doubtful; see the notes after them.", "values": {"filled_shells": {"C 2p": {"electrons_per_atom": 2.8, "centre_eV": -4.51, "lower_mark_eV": -9.0, "upper_mark_eV": -0.9}, "H 1s": {"electrons_per_atom": 0.7, "centre_eV": -5.26, "lower_mark_eV": -10.6, "upper_mark_eV": -2.6}, "N 2p": {"electrons_per_atom": 3.6, "centre_eV": -3.5, "lower_mark_eV": -9.6, "upper_mark_eV": -0.5}, "Br 4p": {"electrons_per_atom": 5.1, "centre_eV": -1.95, "lower_mark_eV": -5.1, "upper_mark_eV": -0.5}}, "shares_within_0.3_eV_of_the_valence_band_top_percent": {"C 2p": 62, "Br 4p": 28, "N 2p": 5, "H 1s": 4, "the rest": 1}, "shares_within_0.3_eV_of_the_conduction_band_bottom_percent": {"C 2p": 66, "N 2p": 24, "H 1s": 2, "Br 4p": 1, "the rest": 6}, "shares_of_the_highest_filled_state_percent": {"C 2p": 61, "Br 4p": 32, "N 2p": 4, "H 1s": 3, "the rest": 1}, "shares_of_the_lowest_empty_state_percent": {"C 2p": 63, "N 2p": 28, "H 1s": 2, "the rest": 6}}, "structure": {"cell": {"a": 6.083, "b": 6.405, "c": 7.804, "beta": 92.92}, "sites": [["C", "2e", 0.0262, 0.25, 0.4655], ["C", "2e", 0.0443, 0.25, 0.7559], ["C", "2e", 0.6688, 0.25, 0.2883], ["C", "2e", 0.6932, 0.25, 0.612], ["C", "2e", 0.7975, 0.25, 0.4566], ["C", "2e", 0.8171, 0.25, 0.7661], ["H", "2e", 0.1168, 0.25, 0.3489], ["H", "2e", 0.5142, 0.25, 0.6126], ["H", "2e", 0.7403, 0.25, 0.888], ["H", "2e", 0.7779, 0.25, 0.1817], ["H", "4f", 0.4366, 0.6118, 0.7237], ["N", "2e", 0.1482, 0.25, 0.6133], ["Br", "2e", 0.2255, 0.25, 0.9655]], "relaxed_in": "r²SCAN+rVV10", "starting_structure": "a measured one from the Crystallography Open Database"}, "ground_state": {"method": "r²SCAN+rVV10", "program": "our DFT code", "energy_above_hull_meV_per_atom": 280, "magnetic_order": "none"}, "notes_on_the_results": {"notes": ["What a shell has below the lowest energy that is counted, as in the 2s bands of N, O and F, is left out, so its count can be short. That limit may run through a band here, so the marks and centres of H 1s may depend on it.", "The remaining notes are on the crystal's structure and ground state.", "Its volume ends 5% smaller than in the measured structure from which it began. The calculation leaves out thermal and zero-point expansion."]}, "run_times": {"this_property": ["Our DFT code, r²SCAN+rVV10 single point with density of states (28 atoms, 4×4×4 k-mesh, 567-point k-mesh for the density of states): 27 s on 16 vCPUs (AMD EPYC)."]}}